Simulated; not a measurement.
{"formula": "Ba2SrSnSe4", "space_group": "P2/m", "property": "surface energy and band edges", "of": {"face": "(0 0 1)", "termination": "half a plane of BaSn, with 2 Se at 1.83 Å beneath it as cut"}, "method": {"name": "r²SCAN+rVV10 on a slab, with HSE06 for the band edges that are marked so", "program": "dft", "known_error": "In our tests on ten faces, ionisation energies were on average 0.4 eV off in HSE06 and 0.8 in r²SCAN, and up to 1.1 and 1.7 too low (MgO), and seven faces' affinities 0.3 and 0.4 eV off on average, and up to 0.9 and 1.2; the surface energy is untested."}, "notes": ["The cut leaves half of one plane on each side, and a face that ends in a whole plane can have very different values.", "The cut breaks 8.5 Ba–Se (3.25 Å) and 8.5 Sn–Se (3.11 Å) bonds per nm², for the two new faces together.", "The slab is bare and stoichiometric. A learned potential (PET-OMat) chose its cut and starting positions, from which r²SCAN+rVV10 relaxed it, with its middle held. A reconstruction may have been missed.", "The values leave out spin–orbit coupling.", "The remaining notes are on the crystal's structure and ground state.", "The gap in r²SCAN+rVV10 is typically 20 to 30% too narrow, by our tests."], "values": {"surface_energy_J_per_m2": 0.58, "ionisation_energy_eV": 3.2, "electron_affinity_eV": 1.26, "ionisation_energy_hse06_eV": 3.39, "electron_affinity_hse06_eV": 1.04, "gap_at_face_eV": 1.94, "tensile_surface_stress_averaged_over_directions_N_per_m": 0.1, "outer_atoms_move_out_from_slab_middle_A": {"Sn": -0.55, "Ba": -0.19}}, "structure": {"cell": {"a": 7.795, "b": 4.507, "c": 7.82, "beta": 109.43}, "sites": [["Ba", "1a", 0, 0, 0], ["Ba", "1f", 0, 0.5, 0.5], ["Sr", "1e", 0.5, 0.5, 0], ["Sn", "1g", 0.5, 0, 0.5], ["Se", "2m", 0.266, 0, 0.7531], ["Se", "2n", 0.2672, 0.5, 0.2577]], "relaxed_in": "r²SCAN+rVV10", "starting_structure": "a calculated one from the Alexandria database", "slab": {"atoms": 48, "thickness_A": 22.1, "surface_cell": {"a": 7.79, "b": 9.01, "gamma": 90.0}}}, "ground_state": {"method": "r²SCAN+rVV10", "program": "dft", "energy_above_hull_meV_per_atom": 61, "magnetic_order": "none"}, "run_times": {"this_property": ["The learned potential PET-OMat, first guess at the structure, which DFT may not use (8 atoms): 12 s on 4 vCPUs (AMD EPYC).", "The learned potential PET-OMat, screening and relaxations of candidate slabs, 3 runs (at most 128 atoms): from 59 s (1 face) to 2.1 min (14 faces) on 16 vCPUs, summing to 4.5 min.", "r²SCAN+rVV10 relaxation in a fixed cell, 6 runs (cell with vacuum): from 28 s (16 atoms, 8 k-points, 4 steps) to 3.4 min (48 atoms, 6 k-points, 7 steps) on 16 vCPUs (Intel Xeon), summing to 7.1 min.", "r²SCAN+rVV10 single point, 8 runs (cell with vacuum): from 15 s (32 atoms, 4 k-points) to 53 s (48 atoms, 9 k-points) on 16 vCPUs (Intel Xeon), summing to 4.0 min.", "r²SCAN+rVV10 single point, 5 runs: from 12 s (8 atoms, 60 k-points) to 51 s (16 atoms, 15 k-points, cell with vacuum) on 4 vCPUs (Intel Xeon), summing to 2.5 min.", "r²SCAN+rVV10 single point with band energies, 3 runs (cell with vacuum): from 69 s (24 atoms, 15 k-points, bands at 18 k-points) to 2.5 min (48 atoms, 9 k-points, bands at 14 k-points) on 16 vCPUs (Intel Xeon), summing to 5.5 min.", "r²SCAN+rVV10 single point with band energies (8 atoms, 45 k-points, bands at 1 k-point): 18 s on 4 vCPUs (Intel Xeon).", "HSE06 single point with band energies (8 atoms, 45 k-points, bands at 6 k-points): 26 s on 16 vCPUs (Intel Xeon).", "HSE06 single point, 3 runs (cell with vacuum): from 57 s (16 atoms, 6 k-points) to 2.9 min (32 atoms, 4 k-points) on 16 vCPUs (Intel Xeon), summing to 5.1 min.", "Together these used 7.3 vCPU-hours.", "These runs were for 3 cuts of its faces together."]}}